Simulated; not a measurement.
{"property": "formation energy and charge levels of a defect in a 2D semiconductor or insulator", "host": "monolayer HfS₂ (1T)", "formula": "HfS2", "defect": "the atoms of OH₂ on a site of S", "symbol": "OH₂_S", "series": ["Groups on a site of S, in monolayer HfS₂, with what is put in changing", "Monolayers with OH₂ on the site of an anion, with the host changing"], "method": "Plane-wave PAW DFT in our DFT code, on a free-standing monolayer that repeats only in its plane, with no symmetry and no vibrations. r²SCAN+rVV10 made 82 rough relaxations in a cell of 36 sites at one k-point, from different sites, remade bonds, random moves and net spins, and from the lowest neutral shapes among 120 relaxations in a learned potential. The search had no starts from the learned potential PET-MAD. In 3,051 other cases its starts gave a neutral form over 0.1 eV (4% of a typical gap) below the other first starts' in 1.0%, and such a form of another defect in 2.4%. That test covered only neutral states. r²SCAN+rVV10 relaxed the lowest few at each charge in the main cell of 108 sites at Γ, and HSE06, which has no dispersion here, relaxed the lowest few of those, and each charge's shape at the next. r²SCAN+rVV10 also tried HSE06's lowest. rev-vdW-DF2 relaxed only r²SCAN+rVV10's lowest, or failing that HSE06's. Each of these three functionals has its own lattice, which is held. Forces were brought under 0.025 eV/Å. The charges from −2 to +2 were tried. The screened hybrid is a single point on HSE06's structure. It is r²SCAN with a share of exact exchange that follows the sheet's calculated screening, from 10% at short range to 100% at long range. Spin–orbit coupling is only in the values that name it, which are single points with any moment along the normal. Each listed charge's lowest state in the main cell was tested by our DFT code's search for lower electronic states. A charged cell is corrected to a lone defect by our own form of the dielectric-slab correction (after Komsa and others, Phys. Rev. X 4, 031044), with r²SCAN+rVV10's static polarisabilities and the far atoms' potentials.", "lab_check_and_known_error": "This kind missed its lab check for levels, sites and ionisation energies, and passed it for the type of doping. The levels were measured by tunnelling in Mo and W dichalcogenides on substrates, while these sheets are free, and are themselves uncertain by 0.1 to 0.35 eV. With spin–orbit shifts added, HSE06's one-electron levels missed 21 measured depths by 0.30 eV on average (14% of the gap, against a mark of 10%), mostly by being shallower, and ordered 87% of clearly different pairs rightly. Its charge transition levels missed 12 by 0.29 eV (15%), the screened hybrid's by 0.27 (14%), and both ordered only 55% rightly. HSE06 had the measured type of doping in 24 of 26 cases, and the site, shape or spin in 10 of 14, some of them measured on thicker crystals, and two hosts' ionisation energies missed by 3% on average. Before doubtful measurements were set aside those were 25 of 29, 10 of 15 and, for three hosts, 6%. No formation energy was checked against a measurement. In r²SCAN+rVV10, and mostly in Mo and W dichalcogenides, a cell about twice as large moved formation energies and levels by 0.02 eV on average (under 1% of the mean energy or gap), though a shallow carrier's can move by 0.2. In that functional VASP repeated 49 formation energies to 0.02 eV on average (0.7% of their mean size), and 99 levels to under 0.01 eV (0.3% of the gap). In 59 cases from across this kind, a search with three times the starts found an HSE06 state that was over 0.1 eV lower (4% of a typical gap) at 10 of 195 charges, by up to 0.85 eV, though at none in a Mo or W dichalcogenide.", "definitions": "A defect counts as named while its guests stay near their sites and no other atom leaves its own by most of a bond. Other defects of the same atoms, such as swaps, weren't searched in full. Charge transition levels are thermodynamic, between the lowest shapes and spins found at each charge, and include the weakly screened energy of charging a sheet in vacuum. Of the band gaps, only the screened hybrid's and G₀W₀'s have that energy too, so a level just beyond another method's edge (a negative depth) can be inside a free sheet's gap. The screened hybrid's depths can be a few tenths of an eV too large, as its gap is mostly wider than G₀W₀'s and lacks spin–orbit coupling. A substrate or a dielectric would narrow the gap, and make donors and acceptors shallower. A carrier spreads over the cell if its mean weight on the outer half of the atoms is over 60% of that on all. A charge that is only such a carrier isn't counted, and a method that doesn't hold a charge has no value for its levels. A defect that is positive at mid-gap acts as a donor, and one that is negative as an acceptor, while a neutral one may still be a deep trap. There two charges are given where a level lies within 0.1 eV, and a neutral defect's spread carrier counts as given up. The screening length is 2π times the in-plane polarisability. One-electron levels are Kohn–Sham eigenvalues above that method's valence band, aligned by the far atoms with no charge correction. They're among the ten bands on either side of the last filled one, less those that spread over the cell. Without spin or spin–orbit coupling each holds two electrons. HSE06's solid reservoirs have r²SCAN+rVV10's cells, which are scaled to its own minimum unless they hold layers, chains or molecules. In a limit that is rich in one of the host's elements, the monolayer sets the other's, and no further compound is considered. A method in which the monolayer is unstable against its elements has no such limits. Heights count from the bent sheet, and nearest atoms are in Å from the defect's middle, with z along the normal. Moments are Hirshfeld's. A small v is a vacancy.", "notes": ["In HSE06 and r²SCAN+rVV10 neutral OH₂_S is metastable, since the same atoms are lower as another defect, which is described at the end. No barrier between them was calculated, and no other neutral value is of that form.", "At the charge -1, HSE06 didn't hold a further electron at the defect.", "At the charge -2, r²SCAN+rVV10 didn't hold a further electron at the defect."], "host_values": {"lattice_constants_Å": {"HSE06": [3.649], "r²SCAN+rVV10": [3.633], "rev-vdW-DF2": [3.629]}, "bonds_in_HSE06_Å": {"Hf–S": [2.55]}, "band_gap_eV": {"HSE06": 2.18, "screened hybrid": 3.05, "r²SCAN+rVV10": 1.63, "rev-vdW-DF2": 1.22, "r²SCAN+rVV10 with spin–orbit coupling": 1.56, "G₀W₀ from r²SCAN, on HSE06's structure": 3.04}, "valence_band_from_the_vacuum_eV": {"HSE06": -7.06, "screened hybrid": -7.5, "r²SCAN+rVV10": -6.71, "rev-vdW-DF2": -6.52, "r²SCAN+rVV10 with spin–orbit coupling": -6.64}, "static_screening_length_in_r²SCAN+rVV10_Å": 101.8, "carriers_trapped_by_the_perfect_sheet": {"about": "In the same cells and methods, the sheet with no defect was searched for a pair of holes or of electrons that traps itself, from joined atoms and broken bonds, and in HSE06 for a single carrier, from a few distortions. A positive depth means that they are lower trapped than in the band, and a negative one that the state is metastable. No barrier to trapping was calculated, and none of this was checked against a measurement.", "states": [{"carriers": "two holes", "structure_in_HSE06": "Of the host's atoms, these have drawn together: S–S from 3.65 to 2.09 Å. Of the host's atoms, these have drawn apart: Hf–S from 2.55 to 3.66 Å (×2). The sheet bends by 0.2 Å across the cell.", "transition": "(+2/0)", "above_the_valence_band_eV": {"HSE06": -0.27, "screened hybrid": 0.06, "r²SCAN+rVV10": -0.7}}]}, "formation_energy_eV_per_formula_unit": {"HSE06": -5.32, "r²SCAN+rVV10": -5.21, "rev-vdW-DF2": -4.72}}, "formation_energy_when_neutral_eV": {"caution": "Some of these results are doubtful; see the notes after them.", "from O₂ gas, H₂ gas and α-S": {"HSE06": -0.94, "r²SCAN+rVV10": -1.09, "rev-vdW-DF2": -1.17}, "on the two limits": "They are lower bounds, since a guest's own compounds with the host's elements may form first, which can raise them by several eV.", "Hf-rich, with O from O₂ gas and H from H₂ gas": {"HSE06": -3.6, "r²SCAN+rVV10": -3.7, "rev-vdW-DF2": -3.53}, "S-rich, with O from O₂ gas and H from H₂ gas": {"HSE06": -0.94, "r²SCAN+rVV10": -1.09, "rev-vdW-DF2": -1.17}, "notes_on_the_results": {"caution": ["At the charge 0 the same atoms were 1.4 eV lower as another defect, in HSE06, which isn't counted."]}}, "charge_with_the_Fermi_level_at_mid_gap": {"HSE06": "+2", "screened hybrid": "+2", "r²SCAN+rVV10": "+2", "rev-vdW-DF2": "+2 or 0"}, "charges_stable_within_the_gap": {"HSE06": [2, 0], "screened hybrid": [2, 0]}, "charge_transition_levels": [{"transition": "(+2/+1)", "caution": "Some of these results are doubtful; see the notes after them.", "from_the_vacuum_eV": {"HSE06": -5.53, "screened hybrid": -5.52, "r²SCAN+rVV10": -5.7, "rev-vdW-DF2": -5.89, "r²SCAN+rVV10 with spin–orbit coupling": -5.69}, "above_the_valence_band_eV": {"HSE06": 1.53, "screened hybrid": 1.98, "r²SCAN+rVV10": 1.01, "rev-vdW-DF2": 0.62, "r²SCAN+rVV10 with spin–orbit coupling": 0.95}, "below_the_conduction_band_eV": {"HSE06": 0.66, "screened hybrid": 1.08, "r²SCAN+rVV10": 0.61, "rev-vdW-DF2": 0.6, "r²SCAN+rVV10 with spin–orbit coupling": 0.61}, "notes_on_the_results": {"caution": ["A carrier spreads over the cell, so this is a shallow, band-like level whose depth is mostly set by the cell's size, above all in the screened hybrid. In r²SCAN+rVV10 it moves by +0.06 eV from Γ to the zone's boundary. In HSE06 the charge +1 is never the lowest (negative U)."]}}, {"transition": "(+1/0)", "caution": "Some of these results are doubtful; see the notes after them.", "from_the_vacuum_eV": {"HSE06": -6.02, "screened hybrid": -6.1, "r²SCAN+rVV10": -5.88, "rev-vdW-DF2": -5.87, "r²SCAN+rVV10 with spin–orbit coupling": -5.89}, "above_the_valence_band_eV": {"HSE06": 1.04, "screened hybrid": 1.39, "r²SCAN+rVV10": 0.83, "rev-vdW-DF2": 0.65, "r²SCAN+rVV10 with spin–orbit coupling": 0.75}, "below_the_conduction_band_eV": {"HSE06": 1.14, "screened hybrid": 1.66, "r²SCAN+rVV10": 0.8, "rev-vdW-DF2": 0.57, "r²SCAN+rVV10 with spin–orbit coupling": 0.81}, "notes_on_the_results": {"caution": ["A carrier spreads over the cell at one of the two charges, so this value depends on the cell's size. In r²SCAN+rVV10 it moves by -0.07 eV from Γ to the zone's boundary. At the charge 0 the same atoms were 1.4 eV lower as another defect, in HSE06, which isn't counted. In HSE06 the charge +1 is never the lowest (negative U)."]}}, {"transition": "(+2/0)", "caution": "Some of these results are doubtful; see the notes after them.", "from_the_vacuum_eV": {"HSE06": -5.77, "screened hybrid": -5.81, "r²SCAN+rVV10": -5.79, "rev-vdW-DF2": -5.88, "r²SCAN+rVV10 with spin–orbit coupling": -5.79}, "above_the_valence_band_eV": {"HSE06": 1.28, "screened hybrid": 1.68, "r²SCAN+rVV10": 0.92, "rev-vdW-DF2": 0.64, "r²SCAN+rVV10 with spin–orbit coupling": 0.85}, "below_the_conduction_band_eV": {"HSE06": 0.9, "screened hybrid": 1.37, "r²SCAN+rVV10": 0.71, "rev-vdW-DF2": 0.58, "r²SCAN+rVV10 with spin–orbit coupling": 0.71}, "notes_on_the_results": {"caution": ["At the charge 0 the same atoms were 1.4 eV lower as another defect, in HSE06, which isn't counted."]}}], "agreement_of_the_methods": "HSE06, r²SCAN+rVV10 and rev-vdW-DF2 agree on the sign of the formation energy from the elements, and span 0.23 eV, or 20% of the largest. HSE06, screened hybrid, r²SCAN+rVV10 and rev-vdW-DF2 agree on its charge at mid-gap, though a level lies close to there. From the vacuum, the 4 functionals' (+2/+1) levels span 0.37 eV, or 17% of HSE06's gap. From the vacuum, the 4 functionals' (+1/0) levels span 0.23 eV, or 11% of HSE06's gap. From the vacuum, the 4 functionals' (+2/0) levels span 0.11 eV, or 5% of HSE06's gap.", "states": [{"charge": 2, "method": "HSE06", "net_spin_μB": 0, "structure": "One O lies 0.59 Å inwards from a site of S, with 1 H at 0.97 Å and 3 Hf at 2.29, 2.37 and 2.40 Å. One H lies 1.27 Å beyond the sheet's outer plane of atoms, in line with a site of S along the normal, with 1 S at 1.34 Å. One H lies 0.37 Å outwards and 0.07 Å sideways from a site of S, with 1 O at 0.97 Å. The sheet bends by 0.2 Å across the cell.", "Bader_charges_e": ["O -1.37", "H +0.10", "H +0.62"], "one_electron_levels_in_the_gap_eV": {"HSE06": [], "r²SCAN+rVV10 with spin–orbit coupling": []}, "charge_correction_eV": 2.0, "nearest_atoms": ["O -1.19 -0.01 0.65", "H 2.39 0.00 2.54", "H -1.20 0.01 1.62", "S 2.37 -0.05 1.20", "Hf 0.53 1.10 -0.37", "Hf -3.10 1.02 -0.29", "Hf -1.19 -2.22 -0.30", "S 0.70 -1.10 -1.62", "S -3.03 -1.12 -1.66", "S -1.24 2.13 -1.70", "S -2.97 2.99 1.28", "S 0.58 2.98 1.26", "S -2.94 -3.12 1.27", "S -4.73 -0.05 1.27", "S 0.59 -3.12 1.26", "Hf 4.42 1.06 -0.20", "Hf 2.47 -2.32 -0.24", "S 4.25 3.05 1.34", "S 6.06 -0.05 1.34", "S 4.24 -3.19 1.32"], "next_states_found": [{"higher_by_eV": {"HSE06": 0.02}, "net_spin_μB": 0, "structure": "One O lies 0.62 Å inwards and 0.07 Å sideways from a site of S, with 1 H at 0.97 Å and 3 Hf at 2.34 (×2) and 2.43 Å. One H lies 0.34 Å outwards and 0.09 Å sideways from a site of S, with 1 O at 0.97 Å. One H lies 1.37 Å beyond the sheet's outer plane of atoms, in line with a site of S along the normal, with 1 S at 1.34 Å. The sheet bends by 0.2 Å across the cell."}]}, {"charge": 1, "method": "HSE06", "net_spin_μB": 1, "structure": "One O lies 0.61 Å inwards from a site of S, with 1 H at 0.97 Å and 3 Hf at 2.35 (×2) and 2.39 Å. One H lies 0.35 Å outwards and 0.05 Å sideways from a site of S, with 1 O at 0.97 Å. One H lies 1.37 Å beyond the sheet's outer plane of atoms, in line with a site of S along the normal, with 1 S at 1.34 Å.", "largest_moments_μB": ["Hf 0.06", "Hf 0.06"], "Bader_charges_e": ["O -1.36", "H +0.61", "H +0.09"], "electrons_spread_over_the_cell": 1, "one_electron_levels_in_the_gap_eV": {"HSE06": [], "r²SCAN+rVV10 with spin–orbit coupling": []}, "charge_correction_eV": 0.56, "nearest_atoms": ["O -0.60 0.35 0.71", "H -0.59 0.34 1.68", "H 1.19 -0.69 -2.88", "S 1.22 -0.70 -1.54", "Hf -0.76 -1.84 -0.15", "Hf 1.21 1.58 -0.15", "Hf -2.51 1.45 -0.24", "S -2.47 -0.71 -1.59", "S -0.62 2.50 -1.60", "S 2.88 0.36 1.30", "S 1.13 -2.68 1.30", "S -2.41 3.44 1.31", "S -4.18 0.37 1.32", "S 1.14 3.49 1.37", "S -2.45 -2.73 1.37", "Hf 3.15 -1.81 -0.02", "S -0.64 -3.87 -1.50", "S 3.03 2.49 -1.51", "S 3.02 -3.86 -1.46", "S 4.86 -0.68 -1.46"], "next_states_found": [{"higher_by_eV": {"HSE06": 0.0}, "net_spin_μB": 1, "structure": "One O lies 0.59 Å inwards from a site of S, with 1 H at 0.96 Å and 3 Hf at 2.30, 2.36 and 2.39 Å. One H lies 1.27 Å beyond the sheet's outer plane of atoms, in line with a site of S along the normal, with 1 S at 1.34 Å. One H lies 0.38 Å outwards and 0.07 Å sideways from a site of S, with 1 O at 0.96 Å. The sheet bends by 0.2 Å across the cell."}]}, {"charge": 0, "method": "HSE06", "net_spin_μB": 0, "structure": "One O lies 0.20 Å outwards and 0.95 Å sideways from a site of S, with 1 H at 0.96 Å and 2 Hf at 2.16 Å. From it, that site's other neighbours are 1 Hf at 3.86 Å. One H lies 0.85 Å beyond the sheet's outer plane of atoms, leaning from its nearest atom, with 1 O at 0.96 Å. One H lies 1.35 Å inwards and 0.29 Å sideways from a site of S, with 3 Hf at 2.03 and 2.06 (×2) Å. Of the host's atoms, these have drawn together: Hf–Hf from 3.65 to 3.25 Å. The sheet bends by 0.2 Å across the cell.", "Bader_charges_e": ["O -1.28", "H +0.61", "H -0.57"], "one_electron_levels_in_the_gap_eV": {"HSE06": [], "r²SCAN+rVV10 with spin–orbit coupling": []}, "nearest_atoms": ["O 0.16 -0.09 1.63", "H 0.76 -0.44 2.30", "H -0.92 0.53 0.03", "Hf -2.60 1.50 -0.55", "Hf -0.64 -1.51 0.20", "Hf 0.98 1.31 0.20", "S 1.21 -2.82 1.49", "S 3.05 0.36 1.49", "S -0.54 2.54 -1.56", "S -2.47 -0.80 -1.56", "S 1.16 -0.67 -1.38", "Hf 3.01 -1.74 0.02", "S -4.19 0.50 1.19", "S -2.53 3.38 1.19", "S 1.05 3.51 1.48", "S -2.52 -2.67 1.48"], "next_states_found": [{"higher_by_eV": {"HSE06": 0.1}, "net_spin_μB": 0, "structure": "One O lies 0.61 Å inwards and 0.25 Å sideways from a site of S, with 1 H at 0.97 Å and 3 Hf at 2.27 (×2) and 2.31 Å. One H lies 0.72 Å beyond the sheet's outer plane of atoms, leaning from its nearest atom, with 1 Hf at 1.84 Å. One H lies 0.36 Å outwards and 0.18 Å sideways from a site of S, with 1 O at 0.97 Å. The sheet bends by 0.2 Å across the cell."}, {"higher_by_eV": {"HSE06": 0.84}, "net_spin_μB": 0, "structure": "One O lies 0.62 Å inwards from a site of S, with 1 H at 0.97 Å and 3 Hf at 2.36 Å. One H lies 0.34 Å outwards from a site of S, with 1 O at 0.97 Å. One H lies 1.38 Å beyond the sheet's outer plane of atoms, in line with a site of S along the normal, with 1 S at 1.35 Å. The sheet bends by 0.1 Å across the cell."}]}], "lowest_neutral_shapes_of_the_search": [{"method": "r²SCAN+rVV10, roughly, in the small cell", "above_the_lowest_eV": 0.0, "net_spin_μB": 0, "structure": "One O lies 0.20 Å outwards and 0.93 Å sideways from a site of S, with 1 H at 0.97 Å and 2 Hf at 2.16 Å. From it, that site's other neighbours are 1 Hf at 3.80 Å. One H lies 0.87 Å beyond the sheet's outer plane of atoms, leaning from its nearest atom, with 1 O at 0.97 Å. One H lies 1.41 Å inwards and 0.26 Å sideways from a site of S, with 3 Hf at 2.04 Å. Of the host's atoms, these have drawn together: Hf–Hf from 3.63 to 3.23 Å."}, {"method": "r²SCAN+rVV10, roughly, in the small cell", "above_the_lowest_eV": 0.08, "net_spin_μB": 0, "structure": "One O lies 0.61 Å inwards and 0.24 Å sideways from a site of S, with 1 H at 0.97 Å and 3 Hf at 2.27 (×2) and 2.29 Å. One H lies 0.71 Å beyond the sheet's outer plane of atoms, leaning from its nearest atom, with 1 Hf at 1.84 Å. One H lies 0.35 Å outwards and 0.19 Å sideways from a site of S, with 1 O at 0.97 Å."}, {"method": "r²SCAN+rVV10, roughly, in the small cell", "above_the_lowest_eV": 0.11, "net_spin_μB": 0, "structure": "One O lies 0.69 Å inwards and 0.14 Å sideways from a site of S, with 3 Hf at 2.06, 2.09 and 2.12 Å. One H lies 1.28 Å beyond the sheet's outer plane of atoms, in line with a site of S along the normal, with 1 S at 1.34 Å. One H lies 0.81 Å from the sheet's middle plane, in line with a site of S on the sheet's far side along the normal, with 3 Hf at 1.97, 2.01 and 2.06 Å. Of the host's atoms, these have drawn together: Hf–Hf from 3.63 to 3.14 Å."}, {"method": "r²SCAN+rVV10, roughly, in the small cell", "above_the_lowest_eV": 1.05, "net_spin_μB": 0, "structure": "One O lies 0.63 Å inwards and 0.05 Å sideways from a site of S, with 1 H at 0.97 Å and 3 Hf at 2.35 (×2) and 2.38 Å. One H lies 0.34 Å outwards and 0.09 Å sideways from a site of S, with 1 O at 0.97 Å. One H lies 1.33 Å beyond the sheet's outer plane of atoms, in line with a site of S along the normal, with 1 S at 1.34 Å."}], "the_same_neutral_atoms_as_another_defect": {"lower_by_eV": {"HSE06": 1.4, "r²SCAN+rVV10": 1.51}, "method": "HSE06", "net_spin_μB": 0, "structure": "One O lies 0.80 Å inwards from a site of S, with 3 Hf at 2.10 Å. One H lies 2.64 Å beyond the sheet's outer plane of atoms, leaning from its nearest atom, with 1 H at 0.74 Å. One H lies 2.75 Å beyond the sheet's outer plane of atoms, leaning from its nearest atom, with 1 H at 0.74 Å. No covalent bond's length joins the H₂ to the sheet."}, "run_times": ["r²SCAN+rVV10 single point in our DFT code (36 atoms): 14 s on 4 vCPUs (AMD EPYC).", "r²SCAN+rVV10 rough relaxations of the search, up to eight in turn, in our DFT code, 16 runs (38 atoms): 52 to 1,614 s each on 4 vCPUs (AMD EPYC 9755).", "relaxations with a learned potential, and not DFT (38 atoms): 3 s on one shared H100.", "r²SCAN+rVV10 single point in our DFT code, 5 runs (108 to 110 atoms): 45 to 274 s each on 16 vCPUs (AMD EPYC, AMD EPYC 9755).", "r²SCAN+rVV10 relaxation in our DFT code, 15 runs (110 atoms): 244 to 1,200 s each on 16 vCPUs (AMD EPYC 9755).", "HSE06 single point in our DFT code (108 atoms): 14 s on one H200.", "HSE06 relaxation in our DFT code, 10 runs (110 atoms): 17 to 40 s each on one H100.", "r²SCAN+rVV10 search for a lower electronic state in our DFT code, 7 runs (110 atoms): 518 to 727 s each on 16 vCPUs (AMD EPYC 9755).", "HSE06 search for a lower electronic state in our DFT code, 7 runs (110 atoms): 52 to 79 s each on one H100.", "screened hybrid single point in our DFT code (108 atoms): 819 s on 16 vCPUs (AMD EPYC).", "screened hybrid single point with a search for a lower electronic state in our DFT code, 3 runs (110 atoms): 74 to 161 s each on one H100.", "rev-vdW-DF2 single point in our DFT code (108 atoms): 36 s on 16 vCPUs (AMD EPYC).", "rev-vdW-DF2 relaxation with a search for a lower electronic state in our DFT code, 3 runs (110 atoms): 210 to 589 s each on 16 vCPUs (AMD EPYC 9755).", "r²SCAN+rVV10 spin–orbit single point in our DFT code (108 atoms): 107 s on 32 vCPUs (AMD EPYC).", "r²SCAN+rVV10 spin–orbit single point with a search for a lower electronic state in our DFT code, 3 runs (110 atoms): 28 to 52 s each on one H100."]}